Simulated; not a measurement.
{"conductor": "W (bcc)", "boundary": "Σ59 (7-13)[11-2] symmetric tilt boundary", "disorientation_deg": 46.0, "series": ["The resistance of grain boundaries in W (bcc): symmetric tilt about [11-2]", "The resistance of the Σ59 (7-13)[11-2] symmetric tilt boundary in cubic conductors"], "method": "Landauer transmission at zero bias between two semi-infinite perfect crystals, from plane-wave PAW DFT in our DFT code, in r²SCAN, PBEsol, LAK (the meta-GGA of Lebeda, Aschebrock and Kümmel) and PBEsol+SOC (with spin–orbit coupling), all on one structure. The junction's potential comes from a slab of 238 atoms, with about 15 Å or more of each crystal, k-points that span 38 Å or more, a Gaussian smearing of 0.1 eV and no search for lower electronic states. Each crystal's potential comes from a bulk run of its own. The plane waves fade out smoothly around 330 eV in r²SCAN, 330 eV in PBEsol, 570 eV in LAK and 330 eV in PBEsol+SOC. The conductance per area, G, is averaged over the electrons' energies at 300 K, with the atoms at rest, and is summed over 446 inequivalent k-points in r²SCAN, which the program refined. With G₁ and G₂ the perfect crystals' ballistic conductances, the specific resistance is 1/G − (1/G₁ + 1/G₂)/2, a formula that takes the arriving electrons' directions to be randomised. 1 fΩ m² is 10⁻¹⁵ Ω m². In r²SCAN, PBEsol, LAK and PBEsol+SOC we left out the program's second self-consistent run, at 300 K and on refined k-points.", "structure_found_by": "The clean boundary is flat, ordered and at 0 K. 1,326 trials on interatomic potentials, ranked by the learned potential PET-MAD, proposed its forms. r²SCAN relaxed the best in a periodic bicrystal, whose boundaries are about 13 Å apart, and this is the lowest that ended soundly, or the simplest that ties with it. It was then set between two perfect crystals at r²SCAN's lattice, which were held at the offset of that bicrystal's grains, and r²SCAN relaxed the 19 Å between them again, in a slab with about 7 Å or more of each.", "tests": "On 15 ordered grain boundaries in 11 conductors, 25 Å of each crystal in the slab changed the resistance by at most 0.5%. Relaxing a region about 10 Å thicker around each of those boundaries changed its resistance by at most 2%. As a second code, SIESTA with TBtrans repeated 200 of our smaller ordered boundaries in PBEsol, on the same structures and by the same formula. Of those, 95 had a guest, and 183 were drawn at random. It gave no result on 2 more. Our DFT code's whole resistance differed from SIESTA's by a median 1.3%, and by at most 20%.", "lab_check": "This method missed its lab check. As a share of what measured polycrystals show for each boundary crossed, which is itself uncertain by up to twofold, the median resistance of clean coincidence boundaries was about 90% in Al, 20% in Cu and 20% in Ni. Against less certain measurements it was about 50% in Au and 80% in Mo. Aluminium's coherent twin resisted 9 times as much as in its one measurement, in each of two programs. Earlier studies by this method missed too, as real boundaries in bulk metals resisted more than the calculated ones.", "doubts": ["Some of these results are doubtful; see the notes after them."], "results": {"r²SCAN": {"specific_resistance_fOhm_m2": 1.29, "conductance_per_fOhm_m2": 0.4067, "perfect_crystal's_ballistic_conductance_per_fOhm_m2": 0.859, "percent_of_channels_reflected": 52.7, "program's_estimate_of_the_k_sum's_error_in_the_conductance_percent": 0.7}, "PBEsol": {"specific_resistance_fOhm_m2": 1.21, "conductance_per_fOhm_m2": 0.4405, "perfect_crystal's_ballistic_conductance_per_fOhm_m2": 0.941, "percent_of_channels_reflected": 53.2, "program's_estimate_of_the_k_sum's_error_in_the_conductance_percent": 0.7}, "LAK": {"specific_resistance_fOhm_m2": 1.5, "conductance_per_fOhm_m2": 0.3533, "perfect_crystal's_ballistic_conductance_per_fOhm_m2": 0.754, "percent_of_channels_reflected": 53.1, "program's_estimate_of_the_k_sum's_error_in_the_conductance_percent": 0.7}, "PBEsol+SOC": {"specific_resistance_fOhm_m2": 1.45, "conductance_per_fOhm_m2": 0.3703, "perfect_crystal's_ballistic_conductance_per_fOhm_m2": 0.798, "percent_of_channels_reflected": 53.6, "program's_estimate_of_the_k_sum's_error_in_the_conductance_percent": 0.9}}, "range_across_methods_as_percent_of_their_mean": 21.7, "resistivity_that_one_such_boundary_across_a_line_every_10_nm_would_add_uOhm_cm": {"r²SCAN": 12.9, "PBEsol": 12.1, "LAK": 15.0, "PBEsol+SOC": 14.5}, "copper_calculated_likewise": {"boundary": "Σ5 (210)[001] symmetric tilt boundary", "specific_resistance_fOhm_m2": {"r²SCAN": 0.142, "PBEsol": 0.14, "LAK": 0.146}, "this_boundary's_over_that": {"r²SCAN": 9.1, "PBEsol": 8.6, "LAK": 10}}, "the_boundary": {"about": "In r²SCAN, for the clean boundary in the periodic bicrystal. A bond joins atoms within 3.83 Å. An atom is disturbed if its neighbours lie, as a root mean square, over a tenth of the shortest bond from their places in either grain.", "lattice_constants_A": [3.169, 3.169, 3.169], "energy_J_m2": 3.042, "excess_volume_A3_per_A2": 0.36, "repeat's_area_A2": 77.1, "the_boundary's_plane_is": "no mirror or glide plane", "disturbed_atoms_per_nm2": 32.4, "net_bonds_missing_per_nm2": 13.0, "shortest_distances_A": {"bicrystal": {"W–W": 2.45}, "bulk": {"W–W": 2.74}}}, "its_electrons": {"method": "r²SCAN", "percent_reflected_at_0.15_eV_below_the_Fermi_level_at_it_and_0.15_eV_above": [52, 53, 55], "least_and_most_Bader_charge_e": {"between_the_crystals": {"W": [-0.2, 0.12]}, "in_the_lower_crystal": {"W": 0.01}}}, "structure": {"repeat_in_the_plane_A": [[7.7624, 0.0, 0.0], [1.2937, 9.9374, 0.0]], "lower_crystal": {"fills_the_heights_below_A": 3.469, "vectors_A": [[7.7624, 0.0, 0.0], [1.2937, 9.9374, 0.0], [3.8812, 3.537, 0.2063]], "atoms_A": [["W", 7.018, 4.445, 6.666]]}, "atoms_between_A": [["W", 1.843, 1.077, 3.567], ["W", 5.725, 4.611, 3.776], ["W", 1.845, 8.152, 3.979], ["W", 4.433, 1.753, 4.189], ["W", 8.313, 5.29, 4.4], ["W", 4.433, 8.829, 4.6], ["W", 7.021, 2.426, 4.812], ["W", 3.136, 5.961, 5.017], ["W", 7.019, 9.5, 5.216], ["W", 1.843, 3.099, 5.43], ["W", 5.721, 6.634, 5.632], ["W", 0.55, 0.238, 5.838], ["W", 4.43, 3.773, 6.051], ["W", 8.311, 7.307, 6.251], ["W", 3.133, 0.912, 6.458], ["W", 7.02, 4.442, 6.667], ["W", 3.131, 7.985, 6.862], ["W", 5.73, 1.593, 7.079], ["W", 1.84, 5.119, 7.3], ["W", 5.726, 8.657, 7.476], ["W", 0.544, 2.259, 7.715], ["W", 4.429, 5.782, 7.9], ["W", 8.318, 9.342, 8.097], ["W", 3.122, 2.941, 8.326], ["W", 7.012, 6.462, 8.511], ["W", 1.836, 0.072, 8.724], ["W", 5.722, 3.599, 8.959], ["W", 1.848, 7.145, 9.129], ["W", 4.445, 0.766, 9.301], ["W", 8.283, 4.264, 9.564], ["W", 4.407, 7.799, 9.698], ["W", 7.029, 1.425, 10.018], ["W", 3.137, 4.957, 10.203], ["W", 7.055, 8.509, 10.321], ["W", 1.815, 2.082, 10.62], ["W", 5.719, 5.555, 10.787], ["W", 1.84, 9.174, 11.021], ["W", 4.446, 2.796, 11.215], ["W", 8.338, 6.357, 11.344], ["W", 4.511, 9.911, 11.438], ["W", 6.952, 3.414, 12.006], ["W", 3.082, 6.941, 12.082], ["W", 5.756, 0.524, 12.265], ["W", 1.77, 4.017, 12.333], ["W", 5.643, 7.624, 12.338], ["W", 3.267, 9.324, 13.501], ["W", 3.417, 2.058, 13.529], ["W", 7.162, 5.732, 13.544], ["W", 8.398, 8.526, 13.613], ["W", 4.509, 5.033, 13.775], ["W", 0.638, 1.635, 14.052], ["W", 5.954, 8.105, 14.716], ["W", 2.088, 4.538, 14.769], ["W", 5.92, 0.986, 14.841], ["W", 3.362, 7.275, 15.089], ["W", 7.202, 3.756, 15.219], ["W", 3.324, 0.3, 15.571], ["W", 8.52, 6.692, 15.72], ["W", 4.624, 3.151, 15.85], ["W", 2.0, 9.549, 16.095], ["W", 5.918, 5.959, 16.321], ["W", 2.022, 2.451, 16.475], ["W", 7.239, 8.879, 16.772], ["W", 3.346, 5.318, 16.931], ["W", 7.213, 1.793, 17.1], ["W", 4.602, 8.181, 17.395], ["W", 0.727, 4.644, 17.553], ["W", 4.619, 1.128, 17.764], ["W", 2.039, 7.513, 17.967], ["W", 5.916, 3.967, 18.151], ["W", 2.023, 0.441, 18.375], ["W", 7.208, 6.835, 18.585], ["W", 3.322, 3.303, 18.772], ["W", 8.508, 9.712, 19.0], ["W", 4.627, 6.157, 19.201], ["W", 0.742, 2.627, 19.385], ["W", 5.918, 9.031, 19.615], ["W", 2.036, 5.491, 19.811], ["W", 5.917, 1.961, 20.017], ["W", 3.326, 8.359, 20.237], ["W", 7.213, 4.816, 20.434], ["W", 3.328, 1.286, 20.641], ["W", 8.508, 7.683, 20.853], ["W", 4.625, 4.146, 21.052], ["W", 0.742, 0.614, 21.261], ["W", 5.921, 7.011, 21.47], ["W", 2.04, 3.473, 21.672], ["W", 7.213, 9.877, 21.884], ["W", 3.333, 6.334, 22.086], ["W", 7.215, 2.799, 22.29], ["W", 4.625, 9.198, 22.5], ["W", 0.745, 5.659, 22.707]], "upper_crystal": {"fills_the_heights_above_A": 22.807, "vectors_A": [[-7.7624, 0.0, 0.0], [-1.2937, -9.9374, 0.0], [-3.8812, -3.537, 0.2063]], "atoms_A": [["W", 2.038, 5.493, 19.816]]}}, "notes_on_the_results": {"doubts": ["In the transmission's longer slab r²SCAN leaves a force of 0.10 eV/Å on a relaxed atom."]}, "run_times": ["r²SCAN relaxation between two leads, in our DFT code (160 atoms): 326 s on 32 vCPUs (AMD EPYC).", "r²SCAN transmission in our DFT code (238 atoms): 13,295 s on 32 vCPUs (Intel Xeon).", "PBEsol transmission in our DFT code (238 atoms): 8,439 s on 32 vCPUs (AMD EPYC).", "transmission in our DFT code, with no result as it passed its time limit: 36,004 s on 32 vCPUs (Intel Xeon).", "LAK transmission in our DFT code (238 atoms): 648 s on one H100.", "PBEsol+SOC transmission in our DFT code (238 atoms): 3,102 s on one H100."]}